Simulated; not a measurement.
{"formula": "FeGeSbO6", "space_group": "P4_2nm", "property": "altermagnetism and spin splitting", "method": {"name": "r²SCAN+U (U = 2.5 eV on Fe)", "program": "dft", "known_error": "Its classing of a given order agreed with a second analysis for all 137 antiferromagnets in our tests, so it is as sure as the calculated order and structure."}, "notes": ["These values belong to the calculated collinear order, which may well not be the real one, and another order would have others.", "In the calculated order, spins are opposed in half of the Fe–Fe pairs at 4.57 Å and in half at 5.55 Å. The real crystal's pattern can be another.", "The values leave out spin–orbit coupling.", "The remaining notes are on the crystal's structure and ground state.", "In our tests on oxides, the gap in r²SCAN with a U missed measured ones by 0.5 eV on average, and was about as often too wide as too narrow.", "r²SCAN+U can choose the wrong magnetic order, or give one to a crystal that really has none."], "values": {"is_altermagnet": false, "largest_spin_moment_within_a_sphere_μB": 4.03, "best_other_order_less_best_altermagnet_meV_per_magnetic_atom": -9.8}, "structure": {"cell": {"a": 4.569, "c": 9.025}, "sites": [["Fe", "2a", 0, 0, 0], ["Ge", "2a", 0, 0, 0.3323], ["Sb", "2a", 0, 0, 0.6668], ["O", "4c", 0.1918, 0.1918, 0.1741], ["O", "4c", 0.1893, 0.1893, 0.4936], ["O", "4c", 0.2037, 0.2037, 0.8306]], "relaxed_in": "r²SCAN+U (U = 2.5 eV on Fe)", "starting_structure": "a guess, made by putting other elements into another crystal's structure, and relaxing or resizing it with learned potentials"}, "ground_state": {"method": "r²SCAN+U", "program": "dft", "energy_above_hull_meV_per_atom": 8, "magnetic_order": "antiferromagnetic"}, "notes_on_the_results": {"notes": ["It isn't an altermagnet, since a translation takes one spin's atoms to the other's, which makes the two spins' bands the same at every k-point. Of the orders that were searched, the best altermagnet lies 9.8 meV per Fe higher."]}}